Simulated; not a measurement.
{"formula": "KNaOsCl6", "space_group": "P312", "property": "Mössbauer parameters", "of": {"nucleus": "189Os"}, "method": {"name": "r²SCAN+rVV10", "program": "dft", "known_error": "These runs use the DFT code's usual PAW data, as the ground state did."}, "notes": ["The parameters are for atoms at rest. Velocities are for the γ ray of 36.2 keV. The coupling is eQVzz, for the ground level's tabulated quadrupole moment Q of +860 mb (Stone, IAEA, INDC(NDS)-0833, 2021).", "The hyperfine field rests on the calculated magnetic order, leaves out its orbital and dipolar parts, which can be as large, and isn't given as a value. It has hardly been tested at this nucleus, and may be several times off.", "The isomer shift is against a source of ¹⁸⁹Ir, from the density at the nucleus by a straight line that is fitted to the measured shifts of 5 sites. So few sites, none of them in an alloy, make the known error itself unsure, and three of them are complex ions, which we calculated in salts of our own choice. We haven't compared this nucleus's calculated couplings with measured ones.", "Spin–orbit coupling is left out, which can move the gradients at and beside Os. In our tests it moved some heavy elements' by next to nothing, and Bi's in Bi₂Se₃ by over half.", "The gradients are those of the magnetic state, whose order, uneven filling of the orbitals or slight distortion can give a site a gradient or an asymmetry that the structure's symmetry forbids.", "The gradient at Os depends on how its open d shell is filled, which spin–orbit coupling, left out here, can change. In our tests on four salts of Fe with nearly degenerate d orbitals, the splittings were mostly 1.6 to 3 times too large.", "Where the asymmetry is near 1, the signs and Vzz's axis say little.", "The remaining notes are on the crystal's structure and ground state.", "Without a U, the gap in r²SCAN+rVV10 of a compound with moments on an open d shell can be several times too narrow.", "The magnetic orders were compared without spin–orbit coupling, which is strong on Os, and can change which is lowest.", "r²SCAN+rVV10 can choose the wrong magnetic order, or give one to a crystal that really has none."], "caution": "The crystal's structure or ground state is in some doubt; see the notes after the results.", "structure": {"cell": {"a": 6.722, "c": 6.386}, "sites": [["K", "1a", 0, 0, 0], ["Na", "1d", "1/3", "2/3", 0.5], ["Os", "1f", "2/3", "1/3", 0.5], ["Cl", "6l", 0.3881, 0.0455, 0.7132]], "relaxed_in": "r²SCAN+rVV10", "starting_structure": "a calculated one from the Alexandria database"}, "values": {"sites": {"Os": {"isomer_shift_mm_per_s": 1.01, "quadrupole_coupling_mm_per_s": -25.75, "Vzz_1e21_V_per_m2": -36.2, "asymmetry": 0.83, "Vzz_axis": "at 62° to its shortest bond (to Cl)", "contact_hyperfine_field_T": null}}}, "ground_state": {"method": "r²SCAN+rVV10", "program": "dft", "energy_above_hull_meV_per_atom": 59, "magnetic_order": "antiferromagnetic"}, "notes_on_the_results": {"notes": ["At Os the calculation gives a contact hyperfine field of size 53.9 T.", "By Löwdin's projections in the DFT code, Os's d orbitals hold 6.33 electrons, and dxy + dx²−y² − (dxz + dyz)/2 − dz² is −0.55, with z along the axis of Vzz. These counts move charge from anions to cations, so they compare only between sites with like neighbours, and to about 0.03 electron. A positive imbalance makes Vzz more positive, but uneven p orbitals, which aren't counted, often outweigh it.", "The remaining notes are on the crystal's structure and ground state.", "In its magnetic order, a distortion strains the crystal by up to 0.8% and shifts atoms by up to 0.06 Å, which is averaged out in the structure that is given.", "By the formula's charges, its Os has four 5d electrons, and in an octahedron spin–orbit coupling usually leaves such an ion with no moment (J = 0). So the real crystal may well have no moments on Os, and no order of them. In our tests K₂OsBr₆ and Ba₂YIrO₆ kept their moments even with the coupling, though both are really non-magnetic (Warzanowski et al., doi:10.1103/PhysRevB.108.125120, 2023; and Hammerath et al., arXiv:1707.06027, 2017)."]}, "run_times": {"this_property": ["r²SCAN+rVV10 single point with electric field gradients (18 atoms, 90 k-points, spin-polarised): 2.3 min on 4 vCPUs (Intel Xeon).", "r²SCAN+rVV10 single point (18 atoms, 90 k-points, spin-polarised): 73 s on 16 vCPUs (Intel Xeon).", "Together these used 29 vCPU-minutes."]}}